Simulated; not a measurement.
{"material": "amorphous Hf₈₅Y₁₅ oxide", "nominal_atomic_percent": {"Hf": 29.06, "O": 65.81, "Y": 5.13}, "how_its_cells_were_made": "The learned potential PET-MAD-S 1.6 cooled 6 melts of about 100 atoms (starting temperature 4300 to 4400 K) at 94 to 290 K/ps, with its pressure corrected to DFT's, to 45% of their starting temperature, and then to 300 K in a few ps. VASP, in r²SCAN+rVV10 without spin, then relaxed each glass's atoms and volume at 0 K. Springs kept the hot anions from pairing. So fast a quench leaves more disorder than a real glass has, and the composition may really crystallise or unmix.", "cells": 6, "density": {"method": "The volume that VASP's r²SCAN+rVV10 gave after the learned potential's quench.", "known_error": "It was 4% from the measured density (root mean square) in 45 oxide glasses and dense films.", "g_per_cm3": 8.89}, "thermal_conductivity": {"method": "Calculated by the harmonic theory of Allen and Feldman, in r²SCAN+rVV10 without spin, by our plane-wave PAW DFT code. That relaxed each cell's atoms again at its volume, to 0.003 eV/Å, and found its force constants by perturbation theory, at 500 eV and Γ. They were interpolated to 4×4×4 wavevectors, with the long-ranged forces of the Born charges. A mode's diffusivity sums its couplings to the others by the heat flux, and we gave that sum's delta function a Gaussian's standard deviation of 1.1 meV, which is four spacings of the lower half of the modes. The modes have Bose–Einstein statistics, and the structure is frozen at every temperature. Anharmonicity, the long free paths of sound waves, any electrons' heat and a film's interfaces are left out.", "known_error": "It usually reads low, and it failed its check on films. For about 55 bulk oxide glasses at room temperature, it gave a median 0.8 of the measured value, and 0.65 to 1.1 for eight in ten. About a quarter of those were measured as diffusivities, which we multiplied by our own heat capacities. For 19 oxide and nitride films the median was 0.8 too, but that range was 0.5 to 1.6, and it predicted the changes between one laboratory's films no better than assuming none. In–Zn and In–Ga–Zn oxides read 0.45 to 0.75, and no oxide of Hf or Zr could be checked. Other temperatures are nearly unchecked, and the cold values can be much lower still, as Si₃N₄'s was at 100 K.", "numerical_tests": "In tests on three to fourteen oxide cells each, other k-points, a higher cutoff or HSE06 moved the value at 300 K by under 2%. Twice the atoms moved Al₂O₃'s by 2%, and SiO₂'s by −1 ± 8%. VASP's force constants, with our own sum, agreed within 3% in two cells.", "cautions": ["Some of these results are doubtful; see the notes after them."], "at_300_k_w_per_m_k": 0.853, "its_standard_error_over_the_cells": 0.007, "by_cell_at_300_k_w_per_m_k": {"1": 0.861, "2": 0.834, "3": 0.876, "4": 0.866, "5": 0.84, "6": 0.839}, "thermal_diffusivity_at_300_k_mm2_per_s": 0.337, "by_temperature_w_per_m_k": {"100 K": 0.425, "150 K": 0.585, "200 K": 0.705, "250 K": 0.791, "300 K": 0.853, "400 K": 0.929, "500 K": 0.971, "600 K": 0.996}, "notes_on_the_results": {"cautions": ["In cells 1 and 6, some interpolated modes away from Γ are imaginary, and are left out."]}}, "minimum_thermal_conductivity": {"method": "Cahill and Pohl's formula, for comparison, with the speeds of sound from Voigt's averages of VASP's r²SCAN+rVV10 elastic constants. For those a learned potential proposed how the ions follow a strain.", "known_error": "For about 75 oxides and nitrides, the value at 300 K was a median 1.0 times the measured one, and 0.7 to 1.6 for eight in ten. Such cells' Young's moduli average about a fifth under the measured ones, so the speeds are probably a tenth low.", "longitudinal_and_transverse_speeds_km_per_s": [4.7, 2.42], "at_300_k_w_per_m_k": 0.89, "at_high_temperature_w_per_m_k": 0.98}, "thermodynamics": {"method": "Our harmonic sums over the same r²SCAN+rVV10 modes of our DFT code, at constant volume.", "known_error": "They weren't checked against measurements. They leave out anharmonicity, expansion, the glass transition and the configurational entropy.", "heat_capacity_j_per_g_k": {"100 K": 0.121, "150 K": 0.18, "200 K": 0.226, "250 K": 0.26, "300 K": 0.284, "400 K": 0.316, "500 K": 0.334, "600 K": 0.344}, "vibrational_entropy_at_300_k_j_per_k_and_mole_of_atoms": 20.6, "zero_point_energy_mev_per_atom": 66.2}, "vibrations": {"method": "Our sums over the same harmonic r²SCAN+rVV10 modes and Allen–Feldman diffusivities of our DFT code, with the cells pooled. A participation ratio is 1 where all atoms share a mode's energy equally.", "known_error": "They weren't checked against measurements. In four cells of various glasses, VASP's wavenumbers agreed within about 5 cm⁻¹ (root mean square). So small a cell describes the lowest band poorly, and overstates a localised mode's participation ratio.", "columns": ["per cent of the modes", "their mean diffusivity in mm²/s", "per cent of the conductivity at 300 K", "their mean participation ratio at Γ", "per cent of the infrared intensity at Γ, by the Born charges of every cell"], "by_wavenumber_per_cm": {"0 to 50": [1.8, 0.844, 6.0, 0.2, 0.1], "50 to 100": [8.3, 0.467, 14.8, 0.24, 0.8], "100 to 150": [10.5, 0.398, 15.8, 0.27, 1.6], "150 to 200": [9.2, 0.35, 11.7, 0.32, 3.3], "200 to 250": [8.5, 0.266, 8.0, 0.35, 7.7], "250 to 300": [7.0, 0.266, 6.3, 0.35, 12.6], "300 to 350": [6.4, 0.293, 6.0, 0.32, 17.0], "350 to 400": [6.7, 0.31, 6.2, 0.32, 14.3], "400 to 450": [7.1, 0.315, 6.2, 0.34, 11.9], "450 to 500": [7.4, 0.303, 5.8, 0.33, 9.9], "500 to 550": [6.8, 0.276, 4.4, 0.31, 7.2], "550 to 600": [5.7, 0.282, 3.4, 0.29, 5.7], "600 to 650": [4.2, 0.25, 2.0, 0.27, 2.7], "650 to 700": [3.2, 0.282, 1.6, 0.25, 1.8], "700 to 750": [3.4, 0.235, 1.3, 0.21, 1.7], "750 to 800": [2.7, 0.147, 0.6, 0.13, 1.1], "800 to 850": [0.8, 0.066, 0.1, 0.06, 0.5], "850 to 900": [0.1, 0.008, 0.0, 0.03, 0.0], "900 to 950": [0.1, 0.014, 0.0, 0.02, 0.1]}}, "dielectric_response": {"method": "Perturbation theory in r²SCAN+rVV10 by our DFT code, on a shifted 2×2×2 mesh, with the ions' part from the harmonic modes at Γ. One soft mode can dominate that part in a cell, so these are medians over every cell.", "known_error": "These weren't themselves checked against measurements. In 356 oxide cells both constants were a median 2% above those of a method in VASP, whose static constant erred by about 25% against measured oxides. That one was 1.6 to 1.8 times too high for five of nine films with much La or Zr, and only 0.4 to 0.6 of the four highest measured constants, those of Nb₂O₅, SrTa₂O₆, LaLuO₃ and a bismuth borate.", "electronic_dielectric_constant": 4.33, "static_dielectric_constant": 20.1, "mean_born_charges_e": {"Hf": 4.96, "O": -2.5, "Y": 3.98}}, "notes_on_the_results": {"remarks": ["1 of the 6 melts showed Bragg peaks at first, and ended amorphous only when cooled again, faster."]}, "run_times": ["r²SCAN+rVV10 relaxation, perturbation theory with a field and Allen–Feldman sums in our DFT code, 6 runs (97 to 102 atoms): 779 to 976 s each on 16 vCPUs (AMD EPYC)."]}